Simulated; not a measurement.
{"formula": "NaF", "space_group": "Fm-3m", "property": "the elastic constants, and the bulk, shear and Young's moduli, in a hybrid", "method": {"name": "small strains in a hybrid, starting from the crystal as relaxed in HSEsol", "program": "dft", "run_in": "HSEsol", "as_run": ["The DFT code strained the relaxed crystal in HSEsol. Its stresses are corrected for a coarse k-mesh by runs of r²SCAN."], "in_general": "The crystal is strained slightly along each independent direction, in the hybrid that relaxed it and its own magnetic order. Each cell's atoms are relaxed on a coarse k-mesh, and r²SCAN's change of stress on a fine one corrects for that, except in a magnetic or correlated insulator, or where a strain nearly closes r²SCAN's gap. The moduli are Hill's means at 0 K. The DFT code relaxes the crystal and each strained cell's atoms, and gives the stresses. Our own scripts combine them and fit the constants."}, "notes": ["The DFT code strained the relaxed crystal in HSEsol. Its stresses are corrected for a coarse k-mesh by runs of r²SCAN."], "values": {"bulk_modulus_in_GPa": 53, "shear_modulus_in_GPa": 34, "Young's_modulus_in_GPa": 85}, "structure": {"cell": {"a": 4.583}, "sites": [["Na", "4a", 0, 0, 0], ["F", "4b", 0.5, 0.5, 0.5]], "relaxed_in": "HSEsol", "starting_structure": "a measured one from the Crystallography Open Database"}, "notes_on_the_results": {"notes": ["Elastic constants in GPa (atoms relaxed under strains of about 1%): C₁₁ = 111, C₁₂ = 23.4, C₄₄ = 29.2.", "A polycrystal, by Hill's mean: bulk modulus 52.6 GPa, shear modulus 34.3 GPa, Young's modulus 84.6 GPa, Poisson's ratio 0.23.", "Held at the hybrid's lattice and not its own, and with its atoms relaxed, r²SCAN gives a bulk modulus of 56.5 GPa and a shear modulus of 36.1 GPa."]}, "run_times": {"this_calculation": ["r²SCAN relaxation in a fixed cell for the elastic constants, 3 runs (2 atoms, 9×9×9 k-mesh, 1 step): 2 s each on 4 vCPUs (AMD EPYC), summing to 6 s.", "HSEsol relaxation in a fixed cell for the elastic constants, 2 runs (2 atoms, 5×5×5 k-mesh, 1 step): 3 s each on 16 vCPUs.", "r²SCAN single point for the elastic constants, 4 runs (2 atoms): from 1 s (5×5×5 k-mesh) to 3 s (9×9×9 k-mesh) on 4 vCPUs, summing to 7 s.", "Together these used 2.5 vCPU-minutes."]}}